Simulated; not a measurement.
{"formula": "Cu3NbS4", "space_group": "P-43m", "property": "point defect", "of": {"defect": "S vacancy"}, "method": {"name": "HSE06 supercell at one k-point, with the atoms held where r²SCAN left them after a search in PBEsol, and corrected for its size", "program": "VASP 6.6.1, with our DFT code for the band gap and the permittivities, and pydefect 0.10.1 for the correction", "known_error": "Seven anion vacancies' levels were 0.5 eV from measured ones on average."}, "notes": ["Charges from +2 to −2 were calculated, in a supercell of 48 atoms whose images lie 9.5 Å apart. There, at one mean-value k-point, away from Γ, VASP relaxed eleven defect structures with PBEsol, and then, with r²SCAN, the best at each charge that the defect held. A relaxation stops, often at its first step in the second functional, once it is predicted to gain under 4 meV more in the first or 8 meV in the second, and that gain is counted. One that runs out of steps may have up to 50 meV left. The size correction (after Kumagai and Oba) uses a static permittivity of 6.4.", "The remaining notes are on the crystal's structure and ground state.", "r²SCAN puts Cu's and Ag's filled d levels too high, so such a compound's gap is typically 0.6 to 1.1 eV too narrow, and can close."], "caution": "Some of these results are doubtful; see the notes after them.", "structure": {"cell": {"a": 5.485}, "sites": [["Cu", "3c", 0, 0.5, 0.5], ["Nb", "1b", 0.5, 0.5, 0.5], ["S", "4e", 0.2568, 0.2568, 0.2568]], "relaxed_in": "r²SCAN", "starting_structure": "a measured one from the Crystallography Open Database"}, "values": {"host_band_gap_eV": 2.63, "stable_charges": [1, 0, -1], "transition_levels": [{"charges": "+1/0", "above_valence_band_eV": 1.05, "below_conduction_band_eV": 1.58}, {"charges": "0/-1", "above_valence_band_eV": 2.52, "below_conduction_band_eV": 0.11}]}, "ground_state": {"method": "r²SCAN", "program": "our DFT code", "energy_above_hull_meV_per_atom": 0, "magnetic_order": "none"}, "notes_on_the_results": {"notes": ["VASP then ran HSE06 on five of the defect's structures and on the perfect cell, with the atoms held. Those are the states that were stable in r²SCAN or might become so, and the hybrid hasn't tested any other charge. The valence-band top is the perfect cell's highest level, moved by r²SCAN's step from its k-point to the true top, and the gap of 2.6 eV is HSE06's by our DFT code.", "As the Fermi level rises through the gap, the defect's charge goes from +1 to 0, then −1. (+1/0) lies 1.05 eV above the valence-band top and 1.58 eV below the conduction-band bottom. (0/−1) lies 2.52 eV above the valence-band top and 0.11 eV below the conduction-band bottom.", "Counting from the valence-band top, the study from r²SCAN's energies, in the same gap, has (+1/0) at 1.27 eV; (0/−1) at 2.34 eV.", "At a charge of +1, with one unpaired electron and 85% of the atoms' spin on one Nb, its nearest Nb (at first 2.31 Å away) moves by under 0.05 Å on average, and its 3 nearest Cu (at first 2.35 Å away) move about 0.5 Å outwards. At a charge of 0, its nearest Nb (at first 2.31 Å away) moves about 0.1 Å outwards, and its 3 nearest Cu (at first 2.35 Å away) move about 0.05 Å outwards. At a charge of −1, with one unpaired electron and 70% of the atoms' spin on one Nb, its nearest Nb (at first 2.31 Å away) moves about 0.05 Å outwards, and its 3 nearest Cu (at first 2.35 Å away) move by up to 0.2 Å outwards and 0.3 Å inwards.", "The level (0/−1) lies so near the conduction-band bottom that the charge −1 may not be stable. HSE06 often makes so wide a gap too narrow, by a few tenths of an eV or, in the widest, by over 2 eV, so levels may lie further from one edge or both than is given, and one just inside the true gap may be missed."]}, "run_times": {"this_property": ["Our DFT code, r²SCAN single point (8 atoms, 54 k-points): 7 s on 4 vCPUs (AMD EPYC).", "Our DFT code, HSE06 single point with band energies (8 atoms, 54 k-points, bands at 5 k-points): 41 s on 16 vCPUs (AMD EPYC).", "Our DFT code, r²SCAN single point with band energies (8 atoms, 108 k-points, bands at 4 k-points): 8 s on 4 vCPUs (AMD EPYC).", "Our DFT code, r²SCAN DFPT Γ-point phonons, permittivity and Born charges with their ground state (8 atoms, 5×5×5 k-mesh, further k-points of its own for the field's response): 19 s on 16 vCPUs (AMD EPYC).", "pydefect, finite-size charge corrections, 17 runs: 2 to 3 s each on 4 vCPUs, summing to 39 s.", "Its runs, timed or not, include those on the perfect crystal, and the semilocal search for the defect's structures."]}}